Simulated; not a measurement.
{"formula": "ScFeC2", "space_group": "P4/nmm", "property": "magnetic moments under pressure", "method": {"name": "r²SCAN, from cells of slightly less and more volume with the shape and atoms relaxed, at 0 K", "program": "dft", "known_error": "In our tests of r²SCAN on three strongly magnetic metals, the net moment's fall with pressure was within 12% of the measured one in two of them, but three times too small in YFe₂, and in 29 crystals whose d ln m/d ln V was 1 or more, another meta-GGA found no magnetic order in half, and typically differed by a factor of two in the rest."}, "notes": ["The remaining notes are on the crystal's structure and ground state.", "r²SCAN puts the magnetic metals Cr, Fe and Co too low in energy beside many of their compounds, so one that has been made can seem unstable, most of all where that element is among its competing phases.", "r²SCAN can give a metal moments that are too large, or that the real one lacks, and can choose the wrong order."], "caution": "The crystal's structure or ground state is in some doubt; see the notes after the results.", "values": {"log_moment_slope_with_log_volume": 1.45, "hydrostatic_bulk_modulus_GPa": 177}, "structure": {"origin_choice": 2, "cell": {"a": 3.328, "c": 7.491}, "sites": [["Sc", "2c", 0.25, 0.25, 0.3484], ["Fe", "2a", 0.75, 0.25, 0], ["C", "2c", 0.25, 0.25, 0.6421], ["C", "2c", 0.25, 0.25, 0.8266]], "relaxed_in": "r²SCAN", "starting_structure": "a calculated one from the Materials Project"}, "ground_state": {"method": "r²SCAN", "program": "dft", "energy_above_hull_meV_per_atom": 39, "magnetic_order": "antiferromagnetic"}, "notes_on_the_results": {"notes": ["With 2% less and more volume (steps of 0.02 in ln V), and the shape and atoms relaxed, in the same magnetic order, the pressure changes by +3.74 and −3.34 GPa, which is a bulk modulus of 177 GPa. Each 1% of volume changes a by 0.34% and c by 0.31%.", "The integral of the spin density's size, which is 0.66 μB per atom, changes by −2.74% when squeezed and by +3.05% when stretched, so d ln m/d ln V is 1.45.", "The remaining notes are on the crystal's structure and ground state.", "Learned potentials relaxed some other structures of this formula and put them higher, and DFT didn't calculate them, so one may still be lower."]}, "run_times": {"this_property": ["r²SCAN relaxation in a fixed cell, 5 runs (16 atoms, 512 k-points, spin-polarised): from 17 s (3 steps) to 27 s (4 steps) on 16 vCPUs (AMD EPYC), summing to 96 s."]}}